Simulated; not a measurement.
{"formula": "Ca3Al2P4", "space_group": "C2/c", "property": "point defect", "of": {"defect": "interstitial Al"}, "method": {"name": "r²SCAN supercell at one k-point, searched from several starting structures in PBEsol, corrected for its size, and set against HSE06's band edges", "program": "VASP 6.6.1, with our DFT code for the band edges and the permittivity, and pydefect 0.10.1 for the correction", "known_error": "This sort of defect wasn't checked systematically, but donors' levels deeper than 0.1 eV were 0.4 eV from measured ones on average, and anion vacancies' 0.6 eV; formation energies were 0.5 eV off for Schottky and Frenkel pairs, nearly all in halides, and a like calculation of neutral oxygen vacancies was 0.8 eV off."}, "notes": ["Charges from +3 to −1 were calculated, in a supercell of 54 atoms whose images lie 9.8 Å apart. There, at one mean-value k-point, away from Γ, VASP relaxed 14 defect structures with PBEsol, and then, with r²SCAN, the best at each charge that the defect held. A relaxation stops, often at its first step in the second functional, once it is predicted to gain under 4 meV more in the first or 8 meV in the second, and that gain is counted. One that runs out of steps may have up to 50 meV left. The size correction (after Kumagai and Oba) uses a static permittivity of 14 to 22 by axis.", "The remaining notes are on the crystal's structure and ground state.", "The gap in r²SCAN is typically 20 to 30% too narrow, by our tests."], "caution": "Some of these results are doubtful; see the notes after them.", "structure": {"cell": {"a": 12.631, "b": 9.821, "c": 6.46, "beta": 90.39}, "sites": [["Ca", "4e", 0, 0.0986, 0.25], ["Ca", "8f", 0.1206, 0.3708, 0.972], ["Al", "8f", 0.2037, 0.124, 0.5892], ["P", "8f", 0.1136, 0.3281, 0.4765], ["P", "8f", 0.1558, 0.0859, 0.9359]], "relaxed_in": "r²SCAN", "starting_structure": "a calculated one from the Materials Project"}, "values": {"host_band_gap_eV": 1.93, "stable_charges": [3, 2, 1, 0, -1], "transition_levels": [{"charges": "+3/+2", "above_valence_band_eV": 1.0, "below_conduction_band_eV": 0.93}, {"charges": "+2/+1", "above_valence_band_eV": 1.31, "below_conduction_band_eV": 0.62}, {"charges": "+1/0", "above_valence_band_eV": 1.53, "below_conduction_band_eV": 0.4}, {"charges": "0/-1", "above_valence_band_eV": 1.8, "below_conduction_band_eV": 0.13}], "formation_energy_with_fermi_level_at_valence_band_top_eV": {"+3": -0.65, "+2": 0.36, "+1": 1.66, "0": 3.19, "-1": 4.99}, "formation_energy_with_fermi_level_in_mid_gap_eV": 2.25, "growth_for_these_energies": {"favours_the_defect": "most", "chemical_potentials_from_elements_at_0_K_eV": {"Al": 0.0}, "in_equilibrium_with": ["elemental Al"]}, "opposite_growth": {"chemical_potentials_from_elements_at_0_K_eV": {"Al": -1.32}, "in_equilibrium_with": ["solid CaP from the Materials Project", "solid Ca₅P₈ from the Materials Project"], "adds_to_formation_energy_eV": 1.32}, "unpaired_electrons": {"+3": 0, "+2": 1, "+1": null, "0": 1, "-1": 0}, "capture_of_a_carrier": {"charge_before": 2, "captures": "hole", "zero_phonon_line_eV": 1.0, "relaxation_energy_eV": 0.25, "mean_phonon_energy_meV": 34, "huang_rhys_factor": 7.4, "classical_barrier_to_nonradiative_capture_eV": 0.57, "emission_peak_if_radiative_eV": 0.75, "emission_width_at_300_K_eV": 0.29}}, "ground_state": {"method": "r²SCAN", "program": "our DFT code", "energy_above_hull_meV_per_atom": 0, "magnetic_order": "none"}, "notes_on_the_results": {"notes": ["Aligned by the mean electrostatic potential, HSE06's valence-band top lies 0.26 eV below r²SCAN's, and its conduction-band bottom 0.11 eV above r²SCAN's, whose gap is 1.56 eV with the supercell's settings. Unless it is said below, a deep level stays put while those edges move, so its depth changes by that edge's shift.", "At a charge of +3, it has 4 P at 2.37 to 2.43 Å. At a charge of +2, with one unpaired electron and 36% of the atoms' spin on two Al, it has 4 P at 2.39 to 2.53 Å. At a charge of +1, it has 4 P at 2.47 to 2.61 Å, 2 Al at 2.95 Å and 2 Ca at 2.96 to 3.01 Å. At a charge of 0, with one unpaired electron and 41% of the atoms' spin on one Al and one Ca, it has 4 P at 2.54 to 2.73 Å, 2 Al at 2.82 to 2.93 Å and 3 Ca at 2.86 to 3.08 Å. At a charge of −1, it has 4 P at 2.55 to 2.90 Å, 3 Al at 2.61 to 2.81 Å and 1 Ca at 2.78 Å, and one Ca atom has moved 0.9 Å away from it.", "At a charge of +2 the defect can capture a hole from the valence-band top, which frees 1.00 eV. The atoms then move, by 1.9 amu^½ Å in mass-weighted distance, and give 0.25 eV to phonons, so the emission peaks at 0.75 eV. Of that relaxation, 0.07 eV is the correction for the cell's size, mostly for the ions' polarisation beyond it. The motion and its forces are only those within the cell. By the forces that set off that motion, the phonons' mean energy is 34 meV, and so the Huang–Rhys factor is 7.4. That makes the band 0.22 eV wide at half its height in the cold, and 0.29 eV at 300 K. The two states' parabolas cross 0.57 eV up, which is the classical barrier to capture without light. Any error in HSE06's gap passes into these energies. Stiff modes rule the phonons' mean energy, so the Huang–Rhys factor is a lower bound. In our tests in GaN, this method's emission peaks were 0.15 to 0.9 eV too low.", "The spin isn't settled, since with two unpaired electrons the charge of +1 lies only about 0.10 eV higher than with none.", "With the Fermi level less than 0.22 eV above the valence-band top its energy is below zero, so it would form until it had pushed the Fermi level back.", "The charge +1 is stable by only 0.11 eV, which is within this method's error, so it may not be stable at all. Each charge's spin was chosen at a k-point that splits degenerate levels, and in PBEsol unless another came close there, so a higher one may be the true one. Only its likeliest places were calculated, so a lower one may have been missed. Only the nearest neighbours are listed, so longer bonds may be left out."]}, "run_times": {"this_property": ["Our DFT code, r²SCAN single point (18 atoms, 24 k-points): 9 s on 4 vCPUs (Intel Xeon Platinum 8375C).", "Our DFT code, HSE06 single point with band energies (18 atoms, 36 k-points, bands at 1 k-point): 3.3 min on 16 vCPUs (AMD EPYC).", "Our DFT code, r²SCAN single point with band energies (18 atoms, 50 k-points, bands at 4 k-points): 17 s on 4 vCPUs (Intel Xeon 6975P-C).", "Our DFT code, r²SCAN DFPT Γ-point phonons, permittivity and Born charges with their ground state (18 atoms, 48 k-points, further k-points of its own for the field's response): 5.5 min on 4 vCPUs (Intel Xeon 6975P-C).", "pydefect, finite-size charge corrections, 19 runs: 2 to 3 s each on 4 vCPUs (AMD EPYC), summing to 51 s.", "Its runs, timed or not, include those on the perfect crystal, and any on an element, but not those behind its hull of competing phases."]}}